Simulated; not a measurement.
{"formula": "BaMg3(CO3)4", "space_group": "R32", "property": "elastic stiffness", "method": {"name": "r²SCAN, from the stresses under strains of about 1% with the atoms relaxed, at 0 K", "program": "dft", "known_error": "In our tests of r²SCAN on semiconductors and insulators without moments, the bulk modulus was typically 6% from the measured one (167 crystals), and the shear modulus 4%, mostly too high (57)."}, "notes": ["The constants are the independent ones, in Voigt's notation, with x along a and y in the plane of a and b.", "The first three moduli are a polycrystal's, as Hill's means of Reuss's and Voigt's bounds, and they give the sound speeds and the Debye temperature. The hydrostatic bulk modulus is a single crystal's, in the limit of zero pressure. The minimum conductivity is Cahill's estimate of what vibrations alone would carry in the same solid fully disordered, at high temperature, and isn't the crystal's.", "An elastically stable crystal can still have unstable vibrations.", "The remaining notes are on the crystal's structure and ground state.", "The gap in r²SCAN is typically 20 to 30% too narrow, by our tests."], "values": {"bulk_modulus_GPa": 98.3, "shear_modulus_GPa": 41.6, "young_modulus_GPa": 109, "poisson_ratio": 0.31, "elastically_stable": true, "elastic_constants_GPa": {"C11": 196, "C12": 89.1, "C13": 63.3, "C33": 111, "C44": 37.9, "C14": 16.3}, "density_g_per_cm3": 3.43, "hydrostatic_bulk_modulus_GPa": 92.9, "bulk_modulus_bounds_GPa": [92.9, 104], "shear_modulus_bounds_GPa": [38.3, 44.9], "universal_anisotropy_index": 0.97, "bulk_over_shear_modulus": 2.36, "young_moduli_along_x_y_z_GPa": [129, 129, 82.4], "linear_compressibilities_along_x_y_z_per_TPa": [2.01, 2.01, 6.74], "longitudinal_sound_speed_km_per_s": 6.7, "transverse_sound_speed_km_per_s": 3.48, "mean_sound_speed_km_per_s": 3.9, "debye_temperature_K": 523, "minimum_lattice_thermal_conductivity_W_per_m_K": 1.5}, "structure": {"cell": {"a": 9.638, "c": 8.129}, "sites": [["Ba", "3a", 0, 0, 0], ["Mg", "9d", 0.5488, 0, 0], ["C", "3b", 0, 0, 0.5], ["C", "9e", 0.4496, 0, 0.5], ["O", "9e", 0.5855, 0, 0.5], ["O", "9e", 0.8659, 0, 0.5], ["O", "18f", 0.0121, 0.2164, 0.2007]], "relaxed_in": "r²SCAN", "starting_structure": "a calculated one from the Alexandria database"}, "ground_state": {"method": "r²SCAN", "program": "dft", "energy_above_hull_meV_per_atom": 36, "magnetic_order": "none"}, "run_times": {"this_property": ["r²SCAN relaxation in a fixed cell for the elastic constants, 5 runs (20 atoms, 100 k-points): from 9 s (3 steps) to 89 s (9 steps) on 16 vCPUs (AMD EPYC), summing to 4.7 min."]}}